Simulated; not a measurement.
{"formula": "C5H5AgN2O4", "space_group": "C2/c", "property": "effective masses", "method": {"name": "r²SCAN+rVV10 without spin–orbit coupling or phonons, as the bare bands' conductivity masses, averaged over each edge's carriers at 300 K", "program": "The DFT code and BoltzTraP2 26.3.1"}, "notes": ["A carrier's mass is the harmonic mean over directions.", "The distance to the next band is the least at one k-point, among the states within 0.1 eV of the edge.", "A density-of-states mass gives the effective density of states at 300 K, and can lie under the conductivity mass where a band isn't parabolic.", "Values are capped at 50 mₑ. A heavier mass is only rough, and the interpolation's noise can make it far too light.", "Coordinates of k are in the reciprocal axes of the conventional cell.", "The remaining notes are on the crystal's structure and ground state.", "r²SCAN+rVV10 puts Cu's and Ag's filled d levels too high, so such a compound's gap is typically 0.6 to 1.1 eV too narrow, and can close."], "caution": "Some of these results are doubtful; see the notes after them.", "values": {"electron_mass_mₑ": 9.6, "electron_masses_by_direction_mₑ": {"along b": 7.0, "at 9° from [10−1]": 10, "at 16° from [101]": 14}, "electron_density_of_states_mass_mₑ": 6.6, "effective_density_of_conduction_states_at_300_K_per_cm3": 4.2e+20, "conduction_bottom_at": "zone-boundary point k = (0.5, 0.5, 0)", "distance_to_the_next_conduction_band_eV": 0.0, "hole_mass_mₑ": 35, "hole_masses_by_direction_mₑ": {"along b": 17, "at 13° from [10−1]": "over 50", "at 6° from [101]": "over 50"}, "hole_density_of_states_mass_mₑ": 16, "effective_density_of_valence_states_at_300_K_per_cm3": 1.7e+21, "valence_top_at": "zone-boundary point k = (0.5, 0.5, 0)", "distance_to_the_next_valence_band_eV": 0.0}, "structure": {"cell": {"a": 18.781, "b": 3.485, "c": 21.28, "beta": 103.65}, "sites": [["Ag", "8f", 0.0599, 0.1289, 0.0507], ["C", "8f", 0.061, 0.6005, 0.8514], ["C", "8f", 0.086, 0.4786, 0.9166], ["C", "8f", 0.1043, 0.5549, 0.8088], ["C", "8f", 0.1574, 0.3156, 0.9341], ["C", "8f", 0.1982, 0.2766, 0.8892], ["O", "8f", 0.0461, 0.5131, 0.9577], ["O", "8f", 0.1006, 0.1036, 0.6792], ["O", "8f", 0.1509, 0.275, 0.6013], ["O", "8f", 0.2019, 0.4324, 0.7006], ["N", "8f", 0.1512, 0.2691, 0.6616], ["N", "8f", 0.1714, 0.3942, 0.8278], ["H", "8f", 0.0074, 0.2677, 0.3364], ["H", "8f", 0.0889, 0.3568, 0.2587], ["H", "8f", 0.1784, 0.2148, 0.9832], ["H", "8f", 0.201, 0.3579, 0.7936], ["H", "8f", 0.2521, 0.1463, 0.8991]], "relaxed_in": "r²SCAN+rVV10", "starting_structure": "a measured one from the Crystallography Open Database"}, "ground_state": {"method": "r²SCAN+rVV10", "program": "dft", "energy_above_hull_meV_per_atom": 442, "magnetic_order": "none"}, "notes_on_the_results": {"notes": ["Holes, whose edge lies at the zone-boundary point k = (0.5, 0.5, 0): 16.7 mₑ along b, 59 at 13° from [10−1] and 99 at 6° from [101], with a harmonic mean of 34.6. Their density-of-states mass, with all bands and valleys, is 16.5 mₑ. At the edge's own wavevector, the next band lies 0.01 eV lower. Among the states within 0.1 eV of the edge, that vertical distance falls to zero.", "HSE06 puts the valence top at zone-boundary point k = (1, 0, 0), so the holes' masses may differ from these.", "The remaining notes are on the crystal's structure and ground state.", "The crystal's relaxation moved far from the starting structure.", "Its volume ends 7% smaller than in the measured structure from which it began. The calculation leaves out thermal and zero-point expansion."], "on_the_method": {"known_error": "We have no test on bands as narrow as its electrons' and holes', whose masses depend strongly on the functional, and whose real carriers often hop as small polarons."}}, "run_times": {"this_property": ["r²SCAN+rVV10 single point with band energies, 6 runs (68 atoms, 20 k-points): from 11 s (bands at 1 k-point) to 2.5 min (bands at 320 k-points) on 16 vCPUs (AMD EPYC), summing to 6.6 min.", "BoltzTraP2, band interpolation and Boltzmann transport (68 atoms, 11 bands, 139 irreducible k-points): 4 s on 4 vCPUs (Intel Xeon).", "Together these used 1.8 vCPU-hours."]}}